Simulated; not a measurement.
{"title": "BH₃(g) → BH₂* + H*, at two neighbouring rebonded atoms at a step's foot (bare Si and bare Si) on otherwise H-covered Si(001)-2×1 with rebonded SB steps", "sort": "dissociative adsorption", "process": "epitaxy on Si from the vapour, or its doping, pretreatment or contamination", "equation": "BH₃(g) → BH₂* + H*", "surface": "H-covered Si(001)-2×1 with rebonded SB steps: a strip of the top layer, three dimers long, that repeats every eight surface spacings. The steps cross its dimer rows, and the lower terrace's first atoms are bonded to their edges. Each dangling bond bears H, except at the reacting site. The site is two neighbouring rebonded atoms at a step's foot (Si and Si), which are bare. What it costs to uncover a site isn't counted. In the equation, * marks a group on the surface.", "molecules": ["borane"], "series": [{"series": "dissociative adsorption, as the face changes (reaction: BH₃(g) → BH₂* + H*; crystal: Si; cover of the other sites: H)", "what_changes": "the face", "here": "(001)-2×1 with rebonded SB steps, at two neighbouring rebonded atoms at a step's foot (bare Si and bare Si)"}, {"series": "dissociative adsorption, as the reaction changes (crystal: Si; face: (001)-2×1 with rebonded SB steps; cover of the other sites: H; at two neighbouring rebonded atoms at a step's foot (bare Si and bare Si))", "what_changes": "the reaction", "here": "BH₃(g) → BH₂* + H*"}, {"series": "dissociative adsorption, as the cover of the other sites changes (reaction: BH₃(g) → BH₂* + H*; crystal: Si; face: (001)-2×1 with rebonded SB steps; at two neighbouring rebonded atoms at a step's foot (bare Si and bare Si))", "what_changes": "the cover of the other sites", "here": "H"}, {"series": "dissociative adsorption, as the site changes (reaction: BH₃(g) → BH₂* + H*; crystal: Si; face: (001)-2×1 with rebonded SB steps; cover of the other sites: H)", "what_changes": "the site", "here": "at two neighbouring rebonded atoms at a step's foot (bare Si and bare Si)"}, {"series": "dissociative adsorption, as the site's atoms change (reaction: BH₃(g) → BH₂* + H*; crystal: Si; face: (001)-2×1 with rebonded SB steps; cover of the other sites: H; site: two neighbouring rebonded atoms at a step's foot)", "what_changes": "the site's atoms", "here": "at two neighbouring rebonded atoms at a step's foot (bare Si and bare Si)"}], "method": {"slab": "The slab has 7 atomic layers, and was built at the bulk's r²SCAN+rVV10 lattice constants. Its lowest two layers are held, as is the underside's ending of H. The top's reconstruction and cover were chosen, and weren't tested against others. For this record DFT relaxed all but the 128 held atoms of the slab's 294 (Si₂₀₄H₉₀), in a periodic cell of 15.37 by 30.75 Å at 90° (4.73 nm²) that is 22.5 Å high.", "dft": "Plane-wave PAW DFT in our DFT code, with a cutoff of 510 eV (around which the plane waves fade out), the single k-point (0.25, 0.25), Gaussian smearing of 0.02 eV and a dipole correction. Each gas is one molecule in a box, at the same cutoff. Structures were converged on r²SCAN+rVV10's own forces, to 0.03 eV/Å unless a doubt says otherwise, by our optimiser, in which a learned potential only chooses the next point. Each energy is then a single point with a search for lower electronic states, magnetic ones included. The values in HSE06-D3(BJ), rev-vdW-DF2, RPBE and ωB97M-V are such single points on r²SCAN+rVV10's structures, and not those methods' own minima or saddles. RPBE has no dispersion term, so can put a state that dispersion binds, as it does a large adsorbed molecule, far too high.", "search": "Paths were searched with the potential PET-MAD (PET-MAD-S 1.6, learned from r²SCAN without spin), with D3(BJ) added. From 2 choices of reacting atoms it relaxed 96 poses with the bonds half made, tried to climb from 2 of them to saddles, and drove the bonds from 10 other starts, and found 8 paths, repeats included. One of the lowest paths was then tried in DFT. A lower path, or another reaction altogether, may exist. Any barrier between the gas and the path's start wasn't searched for in DFT.", "zero_point_terms": "They are harmonic, from the vibrations of 11 atoms at and around the reacting bonds, with all the others held. Each is for r²SCAN+rVV10's own states, and needn't suit a method whose value is between others."}, "known_errors": ["This sort of step missed our check against measurements. Against 3 measured activation energies of hydrides' and HCl's sticking on Si(001) and Ge(001), with zero-point terms added and the lowest of our mechanisms for each, r²SCAN+rVV10 was off by 0.33 eV on average (98% of their mean size), and too low in each. On the same structures the error was 0.26 eV (77%) in HSE06-D3(BJ), 0.21 eV (62%) in rev-vdW-DF2, 0.19 eV (57%) in RPBE. An apparent activation energy of sticking is only a rough measure of the saddle's energy from the gas.", "In 94 random steps of this kind, a second search with two to four times the tries found a path more than 0.1 eV lower, or one with no barrier, in 6, where barriers averaged 1.0 eV. Six slower ones hadn't ended, and neither search can find a mechanism that wasn't among its routes.", "On our structures, mostly of non-metals, VASP's single points repeated 133 of r²SCAN+rVV10's barriers to 0.008 eV on average (1% of their mean size), and 159 reaction energies to 0.012 eV (1%). A finer k-mesh moved such values by under 0.01 eV on average (under 1%), and by 0.17 eV at most.", "Energies are electronic ones, extrapolated to no smearing, with no zero-point, thermal or entropy terms and no spin–orbit coupling. They hold for this slab and coverage, and the slab's size wasn't varied for this case."], "doubts": ["Some of these results are doubtful; see the notes after them."], "reacting_bonds": {"site_and_mechanism": "BH₂ goes to a surface Si atom and H to the other", "bonds_to_form": ["B295–Si23", "H296–Si24"], "bonds_to_break": ["B295–H296"]}, "outcome": "No barrier was found along this path. DFT followed it downhill to the reacted state. It starts 0.10 eV below the reactants apart, with the gas's nearest atom 3.3 Å from one of the surface's.", "values": [{"quantity": "barrier from the path's start to its end", "definition": "No saddle was found, in r²SCAN+rVV10. The other methods didn't test that.", "eV": {"r²SCAN+rVV10": 0.0}}, {"quantity": "reaction energy", "definition": "The energy of the path's end less that of the reactants apart. It's negative where the step releases energy. The product is the minimum in which this path ends, and may not be the lowest.", "eV": {"r²SCAN+rVV10": -2.42, "HSE06-D3(BJ)": -2.45, "rev-vdW-DF2": -2.42, "RPBE": -2.0, "ωB97M-V": -2.65}, "agreement": "The slab's 4 methods with dispersion agree on the sign, and span 0.23 eV, or 10% of r²SCAN+rVV10's value. RPBE, without dispersion, has the same sign as r²SCAN+rVV10.", "zero_point_term_to_add_eV": {"r²SCAN+rVV10": 0.08}}, {"quantity": "reaction energy to the lowest product found", "definition": "The same equation's energy, to the lowest product found, which DFT relaxed from a like state that this or another case had reached on the same face. This case's series take this value. In it Si23 is bonded to B295, Si54 and Si55; Si24 is bonded to H296, Si55, Si56 and Si28; B295 is bonded to H297, H298, Si23 and Si27; H296 is bonded to Si24.", "eV": {"r²SCAN+rVV10": -3.08, "HSE06-D3(BJ)": -3.14, "rev-vdW-DF2": -3.05, "RPBE": -2.6, "ωB97M-V": -3.27}, "agreement": "The slab's 4 methods with dispersion agree on the sign, and span 0.22 eV, or 7% of r²SCAN+rVV10's value. RPBE, without dispersion, has the same sign as r²SCAN+rVV10."}], "states": {"about": "All of these are r²SCAN+rVV10's, unless a key names another method. An atom's number is its place in the cell, and a bonded neighbour is any atom within about 1.3 times the sum of the covalent radii, which at a saddle can be a mere contact. Energies count from the surface before the step, with any arriving gas far away. Stiff vibrations are the harmonic ones above 1300 cm⁻¹, of the atoms around the reacting bonds alone. Bader's charges are left out where their basins were doubtful, and on a slab with covalent bonds between like atoms, where their signs can mislead. Löwdin's are on another scale, and are too positive by the electrons that their orbitals miss, as their mean shows. Atoms' moments are Hirshfeld's. A slab's gap and edges are those of the whole thin slab at its k-points, surface states and underside included, so they aren't the material's own. Those points omit Γ, so they can overstate even the slab's gap, and serve only to compare states. Where a molecule has no bound empty level, its LUMO is a state of its box. The dipole is the whole cell's, and is positive where its positive end is on top.", "in_order": [{"state": "the surface before the step", "is": "a minimum", "bonded_neighbours_Å": {"Si23": "Si55 2.37, Si54 2.38, Si27 2.50", "Si24": "Si55 2.37, Si56 2.38, Si28 2.50"}, "loewdin_charges_e": {"Si23": 0.04, "Si24": 0.04, "mean of all atoms": 0.04}, "moments_muB": {"cell": 0.0, "Si24": -0.59, "Si23": 0.59}, "gap_eV": {"r²SCAN+rVV10": 1.2, "HSE06-D3(BJ)": 1.56}, "band_edges_from_the_vacuum_eV": {"r²SCAN+rVV10": {"highest_filled": -5.09, "lowest_empty": -3.89}, "HSE06-D3(BJ)": {"highest_filled": -5.27, "lowest_empty": -3.71}}, "dipole_e_Å": 0.45}, {"state": "the arriving gas", "is": "a molecule of BH₃", "lengths_Å": {"B295–H296": 1.19}, "stiff_vibrations_per_cm": [2560, 2691, 2692], "bonded_neighbours_Å": {"B295": "H297 1.19, H298 1.19, H296 1.19", "H296": "B295 1.19"}, "loewdin_charges_e": {"B295": 0.02, "H296": 0.06, "mean of all atoms": 0.05}, "homo_lumo_gap_eV": {"r²SCAN+rVV10": 6.27, "HSE06-D3(BJ)": 7.17}}, {"state": "the path's start", "is": "no minimum, but the point from which DFT's free relaxation began, as the potential's search placed it", "energy_eV": -0.1, "lengths_Å": {"B295–Si23": 4.18, "H296–Si24": 3.29, "B295–H296": 1.19}}, {"state": "the path's end", "is": "a minimum", "energy_eV": -2.42, "lengths_Å": {"B295–Si23": 1.92, "H296–Si24": 1.49, "B295–H296": 3.18}, "stiff_vibrations_per_cm": [2186, 2525, 2659], "bonded_neighbours_Å": {"Si23": "B295 1.92, Si54 2.38, Si27 2.47, Si55 2.57", "Si24": "H296 1.49, Si56 2.38, Si55 2.40, Si28 2.51", "B295": "H298 1.19, H297 1.20, Si23 1.92, Si55 2.37", "H296": "Si24 1.49"}, "loewdin_charges_e": {"Si23": 0.3, "Si24": 0.2, "B295": -0.46, "H296": -0.05, "mean of all atoms": 0.04}, "gap_eV": {"r²SCAN+rVV10": 1.42, "HSE06-D3(BJ)": 1.85}, "dipole_e_Å": 0.38, "other_bonds_since_the_reactants": "Si55–B295 formed"}]}, "structures": {"about": "Positions in Å of the reacting groups and the atoms that hold them, with the vacuum along +z. The slab is periodic in its plane, so two bonded atoms may be printed a cell apart. The minima and saddles are r²SCAN+rVV10's.", "the path's start": "Si23 7.71 10.65 13.72; Si24 11.52 10.65 13.69; Si27 7.75 13.15 13.56; Si28 11.47 13.15 13.56; Si54 5.77 9.87 12.57; Si55 9.61 9.82 12.55; Si56 13.46 9.87 12.55; B295 9.46 9.90 17.44; H296 10.36 10.25 16.74; H297 9.09 8.76 17.42; H298 8.94 10.68 18.17", "the path's end": "Si23 7.58 10.71 13.79; Si24 11.58 10.64 13.73; Si27 7.73 13.18 13.58; Si28 11.47 13.14 13.57; Si54 5.75 9.90 12.50; Si55 9.65 9.77 12.60; Si56 13.49 9.88 12.53; B295 8.62 9.38 14.70; H296 11.67 10.18 15.14; H297 8.25 8.26 14.49; H298 9.46 9.61 15.51"}, "notes_on_the_results": {"doubts": ["In the lowest product the surface's own Si23–Si27 parted too. The equation doesn't show that, and its energy includes it."]}, "run_times": ["relaxations with the learned potential PET-MAD and D3(BJ) (294 atoms): 71 s on 8 vCPUs (AMD EPYC).", "r²SCAN+rVV10 relaxation in our DFT code, with the learned potential PET-MAD choosing the steps, 5 runs (294 to 298 atoms): 147 to 1,161 s each on 16 vCPUs (AMD EPYC, AMD EPYC 9755, Intel Xeon).", "a run of our DFT code that needed more memory, 7 runs (294 to 298 atoms): 195 to 494 s each on 16 vCPUs (AMD EPYC, AMD EPYC 9755, Intel Xeon 6975P-C).", "r²SCAN+rVV10 single point in our DFT code, with a search for lower electronic states, 5 runs (294 to 298 atoms): 301 to 699 s each on 32 vCPUs (AMD EPYC, AMD EPYC 9755).", "search for the step's paths with the learned potential PET-MAD and D3(BJ) (298 atoms): 2,400 s on 16 vCPUs (AMD EPYC).", "r²SCAN+rVV10 relaxation of a molecule in our DFT code, with the learned potential PET-MAD choosing the steps (4 atoms): 18 s on 8 vCPUs (AMD EPYC).", "r²SCAN+rVV10 single point of a molecule in our DFT code, with a search for lower electronic states (4 atoms): 20 s on 8 vCPUs (AMD EPYC).", "r²SCAN+rVV10 search for saddles and their ends in our DFT code, with the learned potential PET-MAD choosing the steps (298 atoms): 5,078 s on 16 vCPUs (AMD EPYC).", "r²SCAN+rVV10 single point in our DFT code, with a search for lower electronic states, 2 runs (298 atoms): 347 to 384 s each on 16 vCPUs (AMD EPYC).", "rev-vdW-DF2 single point in our DFT code, with a search for lower electronic states, 2 runs (298 atoms): 150 to 256 s each on 32 vCPUs (AMD EPYC, AMD EPYC 9755).", "RPBE single point in our DFT code, with a search for lower electronic states, 3 runs (294 to 298 atoms): 209 to 426 s each on 16 vCPUs (AMD EPYC, AMD EPYC 9755).", "HSE06-D3(BJ) single point in our DFT code, with a search for lower electronic states (298 atoms): 47 s on one H100.", "ωB97M-V single point in our DFT code, with a search for lower electronic states (298 atoms): 215 s on one H100.", "rev-vdW-DF2 single point of a molecule in our DFT code, with a search for lower electronic states (4 atoms): 9 s on 8 vCPUs (AMD EPYC).", "RPBE single point of a molecule in our DFT code, with a search for lower electronic states (4 atoms): 6 s on 8 vCPUs (AMD EPYC).", "HSE06-D3(BJ) single point of a molecule in our DFT code, with a search for lower electronic states (4 atoms): 12 s on 8 vCPUs (AMD EPYC).", "ωB97M-V single point of a molecule in our DFT code, with a search for lower electronic states (4 atoms): 25 s on 8 vCPUs (AMD EPYC).", "rev-vdW-DF2 single point in our DFT code, with a search for lower electronic states (294 atoms): 456 s on 16 vCPUs (AMD EPYC).", "HSE06-D3(BJ) single point in our DFT code, with a search for lower electronic states, 2 runs (294 to 298 atoms): 42 to 47 s each on one H200.", "ωB97M-V single point in our DFT code, with a search for lower electronic states, 2 runs (294 to 298 atoms): 202 to 239 s each on one H200.", "r²SCAN+rVV10 force constants by finite differences in our DFT code, 2 runs (294 to 298 atoms): 3,252 to 5,675 s each on 16 vCPUs (AMD EPYC, Intel Xeon).", "r²SCAN+rVV10 force constants by finite differences in our DFT code (4 atoms): 39 s on 8 vCPUs (AMD EPYC)."]}